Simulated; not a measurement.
{"formula": "Sr2VN3", "space_group": "Cmcm", "property": "band gap under pressure", "method": {"name": "r²SCAN, from cells of slightly less and more volume with the shape and atoms relaxed, at 0 K", "program": "dft", "known_error": "In our tests of r²SCAN on nine mostly stiff crystals without moments, the gap's dE/d ln V was on average 1.0 eV from the measured one and its dE/dP 7 meV per GPa, though a soft crystal's error per GPa can be many times that."}, "notes": ["The remaining notes are on the crystal's structure and ground state.", "The gap in r²SCAN is typically 20 to 30% too narrow, by our tests."], "caution": "Some of these results are doubtful; see the notes after them.", "structure": {"cell": {"a": 11.397, "b": 6.269, "c": 5.662}, "sites": [["Sr", "8g", 0.15, 0.2712, 0.25], ["V", "4c", 0, 0.8166, 0.25], ["N", "4a", 0, 0, 0], ["N", "8g", 0.1337, 0.6712, 0.25]], "relaxed_in": "r²SCAN", "starting_structure": "a guess, made by putting other elements into a known structure and scaling its cell"}, "values": {"gap_slope_with_pressure_meV_per_GPa": null, "gap_slope_with_log_volume_eV": null, "least_direct_gap_slope_with_log_volume_eV": -0.09, "hydrostatic_bulk_modulus_GPa": 95.1}, "ground_state": {"method": "r²SCAN", "program": "dft", "energy_above_hull_meV_per_atom": 84, "band_gap_eV": 1.13, "magnetic_order": "none"}, "notes_on_the_results": {"notes": ["With 2% less and more volume (steps of 0.02 in ln V), and the shape and atoms relaxed, the pressure changes by +1.98 and −1.82 GPa, which is a bulk modulus of 95.1 GPa. Each 1% of volume changes a by 0.32%, b by 0.35% and c by 0.34%.", "The r²SCAN gap changes by −8 meV when squeezed and by −3 meV when stretched. Those make no single slope, as the top of the valence bands moves to another k-point when stretched. The squeezed side alone gives a dE/d ln V of 0.40 eV and the stretched side −0.14, and neither counts as a result.", "The least direct gap changes by +1 meV when squeezed and by −3 meV when stretched, so its dE/d ln V is −0.09 eV and its dE/dP is 1.0 meV per GPa. The two sides differ, so that slope is rough.", "A slope of under 1 eV in the volume is within the method's error, so even its sign is unsure.", "The remaining notes are on the crystal's structure and ground state.", "The crystal's relaxation began in space group Cmc2_1 with 12 atoms in the primitive cell, and ended within 0.03 Å of the higher symmetry of space group Cmcm.", "The crystal lies 84 meV per atom above another structure of this formula, one from the Materials Project in space group C2/c."]}, "run_times": {"this_property": ["r²SCAN relaxation in a fixed cell, 6 runs (12 atoms, 200 k-points): from 8 s (2 steps) to 25 s (5 steps) on 16 vCPUs (Intel Xeon), summing to 88 s.", "r²SCAN single point with band energies, 3 runs (12 atoms, 48 k-points, bands at 37 k-points): 9 to 17 s each on 4 vCPUs (Intel Xeon), summing to 42 s.", "Together these used 26 vCPU-minutes."]}}